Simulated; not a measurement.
{"formula": "MoNi5Cu2", "space_group": "I4/mmm", "property": "electric field gradients and quadrupole couplings", "method": {"name": "r²SCAN", "program": "our DFT code", "known_error": "In our tests on 74 crystals, 83 quadrupole couplings of various elements lay typically 10% from the measured ones, and within 25% four times in five, though small ones can be far off."}, "notes": ["The gradients are for atoms at rest. Vzz is the tensor's principal value of largest size. A coupling is the size of eQVzz/h, for the isotope's tabulated quadrupole moment Q (Stone, IAEA, INDC(NDS)-0833, 2021). A site's number counts its element's sites in the structure's order."], "caution": "Some of these results are doubtful; see the notes after them.", "values": {"sites": {"Mo": {"Vzz_1e21_V_per_m2": -0.27, "asymmetry": 0.0, "isotope": "95Mo", "quadrupole_coupling_size_MHz": 0.144, "highest_NQR_line_MHz": 0.043}, "Ni1": {"Vzz_1e21_V_per_m2": -4.54, "asymmetry": 0.0, "isotope": "61Ni", "quadrupole_coupling_size_MHz": 17.8, "highest_NQR_line_MHz": 8.9}, "Ni2": {"Vzz_1e21_V_per_m2": -2.41, "asymmetry": 0.19, "isotope": "61Ni", "quadrupole_coupling_size_MHz": 9.44, "highest_NQR_line_MHz": 4.75}, "Cu": {"Vzz_1e21_V_per_m2": -0.09, "asymmetry": 0.0, "Vzz_axis": "along c", "isotope": "63Cu", "quadrupole_coupling_size_MHz": 0.483, "highest_NQR_line_MHz": 0.241}}}, "structure": {"cell": {"a": 3.592, "c": 13.963}, "sites": [["Mo", "2a", 0, 0, 0], ["Ni", "2b", 0, 0, 0.5], ["Ni", "8g", 0, 0.5, 0.1243], ["Cu", "4e", 0, 0, 0.2523]], "relaxed_in": "r²SCAN", "starting_structure": "a calculated one from the Alexandria database"}, "ground_state": {"method": "r²SCAN", "program": "our DFT code", "energy_above_hull_meV_per_atom": 36, "magnetic_order": "none"}, "notes_on_the_results": {"notes": ["By Löwdin's projections, Cu's d orbitals hold 9.77 electrons, and dxy + dx²−y² − (dxz + dyz)/2 − dz² is +0.01, with z along the axis of Vzz. These counts move charge from anions to cations, so they compare only between sites with like neighbours, and to about 0.03 electron. A positive imbalance makes Vzz more positive, but uneven p orbitals, which aren't counted, often outweigh it.", "The gradient at Ni1 and Ni2 is less sure than the known error says. In our repeats of gradients over 0.3 × 10²¹ V/m² that passed our other checks, our DFT code's and VASP's sizes differed by over a quarter at 17 of 48 sites of Ni and 12 of 44 of Ir, against 4% of all others.", "At Mo, Ni1 and Ni2, a coarser mesh of k-points may change the gradient by up to a quarter, or by 0.04 × 10²¹ V/m² where it is small."]}, "run_times": {"this_property": ["Our DFT code, r²SCAN single point with electric field gradients (8 atoms, 4,096 k-points): 24 s on 16 vCPUs (AMD EPYC).", "Our DFT code, r²SCAN single point with electric field gradients (8 atoms, 1,944 k-points): 36 s on 4 vCPUs (AMD EPYC).", "Our DFT code, r²SCAN single point (8 atoms, 1,125 k-points): 34 s on 4 vCPUs (AMD EPYC).", "Together these used 11 vCPU-minutes."]}}